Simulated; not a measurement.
{"formula": "InTi4Se8", "space_group": "F-43m", "property": "band gap", "method": {"name": "HSE06, without phonons or spin–orbit coupling", "program": "dft", "known_error": "In our tests on 44 magnetic insulators of 3d metals, HSE06 missed the measured gap, mostly an edge of absorption, by 0.7 eV on average, and was usually too wide."}, "notes": ["Whether the gap is direct is judged in the zone of the magnetic cell, which is twice as large as the crystal's primitive cell and folds its bands.", "HSE06 can hold up moments and open a false gap in a compound that is really a metal, as many with one d electron or a mixed valence are.", "HSE06 with spin–orbit coupling isn't set up here for magnets.", "Spin–orbit coupling, which is left out, may change this gap.", "The remaining notes are on the crystal's structure and ground state.", "r²SCAN can choose the wrong magnetic order, or give one to a crystal that really has none."], "caution": "Some of these results are doubtful; see the notes after them.", "values": {"band_gap_eV": 1.01, "gap_type": "indirect", "least_direct_gap_eV": 1.22, "band_gap_with_spin_orbit_eV": null, "sizes_of_the_largest_moments_within_atomic_spheres_μB": {"Ti": 0.68}}, "structure": {"cell": {"a": 10.669}, "sites": [["In", "4a", 0, 0, 0], ["Ti", "16e", 0.3904, 0.3904, 0.3904], ["Se", "16e", 0.1392, 0.1392, 0.1392], ["Se", "16e", 0.6249, 0.6249, 0.6249]], "relaxed_in": "r²SCAN", "starting_structure": "a calculated one from the Alexandria database"}, "ground_state": {"method": "r²SCAN", "program": "dft", "energy_above_hull_meV_per_atom": 6, "band_gap_eV": 0.09, "magnetic_order": "antiferromagnetic"}, "notes_on_the_results": {"notes": ["HSE06's state is the lower of two that were found with the d or f orbitals filled differently, by 29 meV per atom.", "The remaining notes are on the crystal's structure and ground state.", "Calculated moments can open a gap as narrow as this crystal's in one that is really a metal, as r²SCAN's do in TaSe₂, though a real gap may also be wider."]}, "run_times": {"this_property": ["HSE06 single point with band energies, 3 runs (26 atoms, 18 k-points, spin-polarised): from 1.9 min (bands at 6 k-points) to 5.3 min (bands at 13 k-points) on 32 vCPUs (Intel Xeon), summing to 11 min.", "PBEsol+U single point (26 atoms, 4 k-points, spin-polarised): 3.3 min on 4 vCPUs (Intel Xeon).", "PBEsol+U search for the lowest filling of the orbitals (26 atoms, 4 k-points, spin-polarised, light settings): 11 min on 16 vCPUs (Intel Xeon).", "PBEsol+U single point (26 atoms, 4 k-points, spin-polarised): 20 s on 4 vCPUs (Intel Xeon).", "Together these used 8.9 vCPU-hours."]}}